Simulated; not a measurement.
{"formula": "Sr2Ni4SnGe3", "space_group": "P-4m2", "property": "relaxed structure and formation energy", "method": {"name": "r²SCAN", "program": "dft", "known_error": "On alloys and other crystals with few anions or none in our tests, it missed measured formation enthalpies by 0.05 eV per atom and volumes by 1.5% on average. Its competing phases and elements may have used any of our builds. Put on one zero, their energies agreed within 0.13 meV per atom in nine of ten, but about one magnetic run in fifty ended in another state."}, "notes": ["A learned potential took the relaxation's first steps, and DFT finished it. No distortion of lower symmetry was looked for, except any that an order of spins or orbitals brings, so the crystal may be unstable against one.", "The values with spin–orbit coupling rest on a further run, with no atom moved. All the others leave it out.", "The hull is built from a list of measured and predicted phases of these elements, in the same method. Most of those were relaxed by a learned potential and then loosely by DFT, which in a few left the potential's cell as it was.", "In our tests the cohesive energies of 22 transition metals missed by 0.4 eV per atom on average, and a compound carries its elements' errors in proportion.", "The states at the Fermi level are averaged over about 0.1 eV.", "A label such as Ni1 counts that element's sites, in the structure's order.", "Our list of phases has no other structure of this formula, so none was compared.", "r²SCAN puts grey tin, the reference for Sn, about 0.1 eV per atom too far below white tin, the metal (against the real difference in Mehl et al., arXiv:2010.07168). So a metal's formation energy can be about 0.1 eV too high for each Sn atom, as our fit to measured intermetallics also finds, with a wide scatter. That changes its energy above the hull only where elemental Sn is a competing phase."], "structure": {"cell": {"a": 4.249, "c": 9.992}, "sites": [["Sr", "2g", 0, 0.5, 0.2406], ["Ni", "1a", 0, 0, 0], ["Ni", "1b", 0.5, 0.5, 0], ["Ni", "2g", 0, 0.5, 0.6384], ["Sn", "1c", 0.5, 0.5, 0.5], ["Ge", "1d", 0, 0, 0.5], ["Ge", "2g", 0, 0.5, 0.8863]], "relaxed_in": "r²SCAN", "before_relaxation": {"source": "a calculated one from the Alexandria database", "space_group": "P-4m2", "cell": {"a": 4.287, "c": 10.081}, "sites": [["Sr", "2g", 0, 0.5, 0.2405], ["Ni", "1a", 0, 0, 0], ["Ni", "1b", 0.5, 0.5, 0], ["Ni", "2g", 0, 0.5, 0.6405], ["Sn", "1c", 0.5, 0.5, 0.5], ["Ge", "1d", 0, 0, 0.5], ["Ge", "2g", 0, 0.5, 0.8858]]}}, "values": {"formation_energy_eV_per_atom": -0.449, "energy_above_hull_meV_per_atom": 64, "cohesive_energy_eV_per_atom": 4.16, "band_gap_eV": 0.0, "states_at_fermi_level_per_eV_per_atom": 0.56, "unenhanced_sommerfeld_coefficient_mJ_per_K2_per_mol_of_atoms": 1.33, "density_g_per_cm3": 6.87, "volume_Å3_per_atom": 18.04, "magnetic_order": "none", "formation_energy_with_spin_orbit_eV_per_atom": -0.449, "band_gap_with_spin_orbit_eV": 0.0, "states_at_fermi_level_with_spin_orbit_per_eV_per_atom": 0.57, "dimensions_of_bonding": 3, "is_polar": false, "nearest_neighbours_Å": {"Ni–Ge": 2.41, "Ni–Sn": 2.54, "Sr–Ni": 3.21}, "neighbours": {"Sr": "8 Ni (4 at 3.21 and 4 at 3.24 Å), 6 Ge (4 at 3.26 and 2 at 3.35 Å) and 2 Sn at 3.35 Å [1 more Ge at 3.54 Å]", "Ni1 and Ni2": "4 Ge at 2.41 Å, 4 Ni at 3.00 Å and 4 Sr at 3.21 Å", "Ni3": "3 Ge (1 at 2.48 and 2 at 2.54 Å), 2 Sn at 2.54 Å and 4 Sr at 3.24 Å", "Sn": "4 Ni at 2.54 Å, 4 Ge at 3.00 Å and 4 Sr at 3.35 Å [distorted cuboctahedron]", "Ge1": "4 Ni at 2.54 Å, 4 Sn at 3.00 Å and 4 Sr at 3.35 Å [distorted cuboctahedron]", "Ge2": "5 Ni (4 at 2.41 and 1 at 2.48 Å) and 4 Sr at 3.26 Å [1 more Sr at 3.54 Å]"}, "shortest_distances_of_other_pairs_Å": {"Ge–Ge": 3.77}, "lowest_mixture_of_other_formulas": [{"formula": "SrNi5Ge3", "space_group": "Cmcm", "share_of_atoms": 0.45, "formation_energy_eV_per_atom": -0.428, "structure_is_from": "Alexandria"}, {"formula": "SrNi2Ge2", "space_group": "I4/mmm", "share_of_atoms": 0.375, "formation_energy_eV_per_atom": -0.521, "structure_is_from": "the Materials Project"}, {"formula": "SrSn", "space_group": "Cmcm", "share_of_atoms": 0.1, "formation_energy_eV_per_atom": -0.795, "structure_is_from": "the Materials Project"}, {"formula": "SrSn2", "space_group": "P6_3mc", "share_of_atoms": 0.075, "formation_energy_eV_per_atom": -0.604, "structure_is_by_analogy": true}], "energy_above_that_mixture_meV_per_atom": 64}, "notes_on_the_results": {"notes": ["The formation energy is relative to fcc Sr (ferromagnetic in r²SCAN, unlike the real metal; the moments lower that metal by about 8 meV per Sr atom), ferromagnetic fcc Ni, grey Sn and diamond Ge.", "No lower state came from starting with parallel or opposed spins. The first, coarse run had moments, which died in the relaxation."]}, "run_times": {"relaxation_and_ground_state": ["The learned potential PET-OMat, first guess at the structure, which DFT may not use (10 atoms): 10 s on 4 vCPUs (AMD EPYC).", "r²SCAN single point, 11 runs (10 atoms): from 15 s (196 k-points, light settings) to 39 s (196 k-points, spin-polarised, light settings) on 4 vCPUs (AMD EPYC), summing to 4.7 min.", "r²SCAN single point, 2 runs (20 atoms, spin-polarised, light settings): 15 s (98 k-points) and 24 s (128 k-points) on 16 vCPUs (AMD EPYC).", "r²SCAN relaxation, 2 runs (10 atoms, 216 k-points, spin-polarised, 5 steps): 18 to 20 s each on 16 vCPUs (AMD EPYC).", "r²SCAN single point with band energies (10 atoms, 256 k-points, bands at 126 k-points): 15 s on 16 vCPUs (AMD EPYC).", "r²SCAN single point with density of states (10 atoms, 147 k-points, 1,176-point k-mesh for the density of states): 36 s on 4 vCPUs (AMD EPYC).", "r²SCAN+SOC single point with density of states (10 atoms, 147 k-points, 1,176-point k-mesh for the density of states): 43 s on 16 vCPUs (AMD EPYC).", "Together these used 58 vCPU-minutes."]}}